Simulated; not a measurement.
{"formula": "K4TcO5", "space_group": "I4", "property": "relaxed structure and formation energy", "method": {"name": "r²SCAN", "program": "dft", "known_error": "On oxides and halides in our tests, it missed measured formation enthalpies by 0.07 eV per atom and volumes by 1% on average. Its competing phases and elements may have used any of our builds. Put on one zero, their energies agreed within 0.13 meV per atom in nine of ten, but about one magnetic run in fifty ended in another state."}, "notes": ["A learned potential took the relaxation's first steps, and DFT finished it. No distortion of lower symmetry was looked for, except any that an order of spins or orbitals brings, so the crystal may be unstable against one.", "The hull is built from a list of measured and predicted phases of these elements, in the same method. Most of those were relaxed by a learned potential and then loosely by DFT, which in a few left the potential's cell as it was.", "In our tests the cohesive energies of 22 transition metals missed by 0.4 eV per atom on average, and a compound carries its elements' errors in proportion.", "The density takes Tc's mass number as 98.", "A label such as O1 counts that element's sites, in the structure's order.", "The formation energy is relative to bcc K, hcp Tc and O₂ molecules.", "Our list of phases has no other structure of this formula, so none was compared.", "Technetium has no stable isotope, so this crystal is radioactive.", "r²SCAN can choose the wrong magnetic order, or give one to a crystal that really has none."], "caution": "Some of these results are doubtful; see the notes after them.", "values": {"formation_energy_eV_per_atom": -1.722, "energy_above_hull_meV_per_atom": 0, "cohesive_energy_eV_per_atom": 4.11, "band_gap_eV": 0.85, "gap_is_direct": false, "least_direct_gap_eV": 0.9, "density_g_per_cm3": 3.17, "volume_Å3_per_atom": 17.51, "magnetic_order": "ferromagnetic", "kind_of_order_is_decided_in_this_method": true, "net_moment_μB_per_formula_unit": 1.0, "dimensions_of_bonding": 3, "is_polar": true, "nearest_neighbours_Å": {"Tc–O": 1.75, "K–O": 2.61}, "neighbours": {"K": "6 O (4 at 2.61 to 2.69 and 2 at 3.04 to 3.17 Å)", "Tc": "5 O (1 at 1.75 and 4 at 1.90 Å) [TcO₅ square pyramid]", "O1": "1 Tc at 1.75 Å and 4 K at 2.61 Å", "O2": "1 Tc at 1.90 Å and 5 K (3 at 2.61 to 2.69 and 2 at 3.04 to 3.17 Å)"}, "shortest_distances_of_other_pairs_Å": {"K–K": 3.52, "K–Tc": 3.53}, "lowest_mixture_of_other_formulas": [{"formula": "K5TcO6", "space_group": "C2/m", "share_of_atoms": 0.6, "formation_energy_eV_per_atom": -1.678, "structure_is_from": "OQMD"}, {"formula": "K3TcO4", "space_group": "I-42m", "share_of_atoms": 0.4, "formation_energy_eV_per_atom": -1.713, "structure_is_by_analogy": true}], "energy_above_that_mixture_meV_per_atom": -30}, "structure": {"cell": {"a": 7.933, "c": 5.564}, "sites": [["K", "8c", 0.0975, 0.301, 0], ["Tc", "2a", 0, 0, 0.4458], ["O", "2a", 0, 0, 0.1309], ["O", "8c", 0.0729, 0.2193, 0.5327]], "relaxed_in": "r²SCAN", "before_relaxation": {"source": "a calculated one from the Alexandria database", "space_group": "I4", "cell": {"a": 8.092, "c": 5.698}, "sites": [["K", "8c", 0.1055, 0.2974, 0], ["Tc", "2a", 0, 0, 0.4503], ["O", "2a", 0, 0, 0.1376], ["O", "8c", 0.0694, 0.2188, 0.5379]]}}, "notes_on_the_results": {"notes": ["The relaxed crystal is itself among the listed phases, one from Alexandria.", "The band gap is indirect, from Γ to a point near k = (0.5, 0.5, 0.23). Both edges of the gap belong to the majority spin. The least direct gap within one spin lies at a point near k = (0.5, 0.5, 0.25). Here k is in the reciprocal axes of the conventional cell.", "Without a U, the gap in r²SCAN of a compound with moments on an open d shell can be several times too narrow."]}, "run_times": {"relaxation_and_ground_state": ["The learned potential PET-MAD, first guess at the structure, which DFT may not use (10 atoms): 8 s on 4 vCPUs (AMD EPYC).", "r²SCAN single point, 6 runs: from 8 s (10 atoms, 96 k-points, light settings) to 26 s (20 atoms, 48 k-points, spin-polarised, light settings) on 4 vCPUs (Intel Xeon), summing to 1.8 min.", "r²SCAN single point, 3 runs (20 atoms, spin-polarised): from 13 s (48 k-points, light settings) to 46 s (128 k-points) on 16 vCPUs (Intel Xeon), summing to 85 s.", "r²SCAN relaxation (10 atoms, 108 k-points, spin-polarised, 6 steps): 14 s on 16 vCPUs (Intel Xeon).", "r²SCAN single point with band energies, 2 runs (10 atoms, 256 k-points, spin-polarised): 6 s (bands at 37 k-points) and 25 s (bands at 109 k-points) on 16 vCPUs.", "Together these used 42 vCPU-minutes."]}}